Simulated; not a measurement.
{"formula": "SrAg2(CO3)2", "space_group": "P-3", "property": "effective masses", "method": {"name": "r²SCAN+rVV10 without spin–orbit coupling or phonons, as the bare bands' conductivity masses, averaged over each edge's carriers at 300 K", "program": "The DFT code and BoltzTraP2 26.3.1", "known_error": "We have no test on bands as narrow as its holes', whose masses depend strongly on the functional, and whose real carriers often hop as small polarons, while in our tests the electrons' masses of 12 semiconductors were 8% off HSE06's."}, "notes": ["A carrier's mass is the harmonic mean over directions.", "The distance to the next band is the least at one k-point, among the states within 0.1 eV of the edge.", "The remaining notes are on the crystal's structure and ground state.", "r²SCAN+rVV10 puts Cu's and Ag's filled d levels too high, so such a compound's gap is typically 0.8 to 1.5 eV too narrow, and can close."], "values": {"electron_mass_mₑ": 0.66, "electron_masses_by_direction_mₑ": {"in the ab plane": 0.57, "along c": 0.94}, "electron_density_of_states_mass_mₑ": 0.67, "effective_density_of_conduction_states_at_300_K_per_cm3": 1.4e+19, "conduction_bottom_at": "Γ", "distance_to_the_next_conduction_band_eV": 2.28, "hole_mass_mₑ": 3.9, "hole_masses_by_direction_mₑ": {"in the ab plane": 2.7, "along c": 47}, "hole_density_of_states_mass_mₑ": 12, "effective_density_of_valence_states_at_300_K_per_cm3": 9.9e+20, "valence_top_at": "L", "distance_to_the_next_valence_band_eV": 0.0}, "structure": {"cell": {"a": 5.446, "c": 5.938}, "sites": [["Ag", "2d", "1/3", "2/3", 0.2873], ["Sr", "1a", 0, 0, 0], ["C", "2d", "1/3", "2/3", 0.7571], ["O", "6g", 0.118, 0.4136, 0.7572]], "relaxed_in": "r²SCAN+rVV10", "starting_structure": "a calculated one from the Alexandria database"}, "ground_state": {"method": "r²SCAN+rVV10", "program": "dft", "energy_above_hull_meV_per_atom": 102, "magnetic_order": "none"}, "run_times": {"this_property": ["r²SCAN+rVV10 single point with band energies (11 atoms, 72 k-points, bands at 68 k-points): 12 s on 4 vCPUs (AMD EPYC).", "r²SCAN+rVV10 single point with band energies, 4 runs (11 atoms, 72 k-points): from 8 s (bands at 121 k-points) to 17 s (bands at 298 k-points) on 16 vCPUs (AMD EPYC), summing to 45 s.", "BoltzTraP2, band interpolation and Boltzmann transport (11 atoms, 3 bands, 447 irreducible k-points): 9 s on 4 vCPUs (AMD EPYC).", "Together these used 13 vCPU-minutes."]}}